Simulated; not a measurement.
{"formula": "SrZnSbBr", "space_group": "R-3m", "property": "Bader charges", "method": {"name": "r²SCAN+rVV10, with Bader's analysis of the density", "program": "our DFT code", "known_error": "In our tests on over 100 crystals, our DFT code's and VASP's mean charges of an element differed by 0.01 e in the median, and by about 0.3 e at most, in perchlorates, where our DFT code's match a calculation with all the electrons."}, "notes": ["A Bader charge is not an oxidation state: in a salt it's usually smaller, and in an alloy it also counts how the atoms share the space.", "Our own script averages the atoms' charges, and gives any maximum of the density on a bond between two like atoms of a non-metal or metalloid to those atoms.", "The values leave out spin–orbit coupling.", "The remaining notes are on the crystal's structure and ground state.", "The ground state's two gaps alone don't show whether spin–orbit coupling has inverted the bands.", "With spin–orbit coupling a gap in r²SCAN+rVV10 is usually too narrow, unless the bands are inverted, so it needn't be nearer the real one than the gap without."], "caution": "The crystal's structure or ground state is in some doubt; see the notes after the results.", "values": {"mean_charges_e": {"Sr": 1.5, "Zn": 0.38, "Sb": -1.08, "Br": -0.8}, "mean_basin_volumes_Å3": {"Sr": 19.9, "Zn": 18.0, "Sb": 39.3, "Br": 42.5}}, "structure": {"cell": {"a": 4.502, "c": 41.203}, "sites": [["Sr", "6c", 0, 0, 0.0936], ["Zn", "6c", 0, 0, 0.3086], ["Sb", "6c", 0, 0, 0.3761], ["Br", "6c", 0, 0, 0.2018]], "relaxed_in": "r²SCAN+rVV10", "starting_structure": "a calculated one from the Alexandria database"}, "ground_state": {"method": "r²SCAN+rVV10", "program": "our DFT code", "energy_above_hull_meV_per_atom": 28, "magnetic_order": "none"}, "notes_on_the_results": {"notes": ["The remaining notes are on the crystal's structure and ground state.", "In r²SCAN+rVV10, a gap as narrow as this crystal's is often half the real one, or less."]}, "run_times": {"this_property": ["Our DFT code, r²SCAN+rVV10 single point with Bader charges (8 atoms, 169 k-points): 24 s on 4 vCPUs (Intel Xeon)."]}}